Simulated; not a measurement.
{"formula": "ScFeIn2", "space_group": "Cmcm", "property": "magnetic ground state among collinear orders", "method": {"name": "r²SCAN", "program": "dft", "known_error": "On metals of V to Ni other than oxides and halides in our tests, it told rightly whether a magnet has a net moment or is an antiferromagnet in 82 of 96, made strong magnets' net moments 14% too large on average, and gave moments to 13 of 22 that have no magnetic order. Its competing phases and elements may have used any of our builds. Put on one zero, their energies agreed within 0.13 meV per atom in nine of ten, but about one magnetic run in fifty ended in another state."}, "notes": ["The moments are spins alone, and a site's is that within a sphere whose radius is about 0.4 of its atom's shortest bond.", "Moments that are too large can reverse the polarisation's sign, as they do in iron.", "r²SCAN puts the magnetic metals Cr, Fe and Co too low in energy beside many of their compounds, so one that has been made can seem unstable, most of all where that element is among its competing phases.", "In our tests r²SCAN made most magnetic metals' net moments too large, a few by over half. A weak moment can be several times too large, and even a large one may not be real."], "caution": "Some of these results are doubtful; see the notes after them.", "values": {"magnetic_order": "ferromagnetic", "kind_of_order_is_decided_in_this_method": true, "net_moment_μB_per_formula_unit": 2.17, "magnetisation_T": 0.32, "site_moments_μB": {"Sc": -0.23, "Fe": 2.63}, "spin_polarisation_at_fermi_level_percent": -33, "list_of_orders": [{"order": "parallel spins", "energy_meV_per_magnetic_atom": 0}, {"order": "spins opposed in none of the Fe–Fe pairs at 4.14 Å, none at 4.32 Å and half at 5.60 Å", "energy_meV_per_magnetic_atom": 13.5}, {"order": "spins opposed in none of the Fe–Fe pairs at 4.14 Å, half at 4.32 Å and none at 5.60 Å", "energy_meV_per_magnetic_atom": 13.6}, {"order": "spins opposed in none of the Fe–Fe pairs at 4.14 Å, all at 4.32 Å and all at 5.60 Å", "energy_meV_per_magnetic_atom": 23}, {"order": "spins opposed in all of the Fe–Fe pairs at 4.14 Å, half at 4.32 Å and half at 5.60 Å", "energy_meV_per_magnetic_atom": 46}]}, "structure": {"cell": {"a": 4.163, "b": 10.377, "c": 7.422}, "sites": [["Sc", "4c", 0, 0.0745, 0.25], ["Fe", "4c", 0, 0.7852, 0.25], ["In", "8f", 0, 0.3642, 0.0492]], "relaxed_in": "r²SCAN", "starting_structure": "a guess, made by putting other elements into a known structure and scaling its cell"}, "ground_state": {"method": "r²SCAN", "program": "dft", "energy_above_hull_meV_per_atom": 208}, "notes_on_the_results": {"notes": ["By their coarse meshes of k-points, the list's energies can be several meV off.", "The polarisation is averaged over about 0.1 eV, and is negative since it favours the minority spin.", "This is the lowest state found from 12 collinear starts. The list's distances and energies, per Fe, are from rougher runs with fewer k-points, on the structure relaxed from parallel spins. With the two compared states relaxed and with the full k-points, the best other state (spins opposed in none of the pairs at 4.14 Å, half at 4.32 Å and none at 5.60 Å) lies 13.1 meV per Fe higher. The list leaves out further states, from +36 up."]}}